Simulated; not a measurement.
{"formula": "Na2Zn3(SeO3)4", "space_group": "C2/c", "property": "an insulator's optical gap, which is its quasiparticle gap less the exciton's binding", "method": {"name": "G₀W₀ with the Bethe–Salpeter equation, starting from the crystal as relaxed in r²SCAN", "program": "dft", "as_run": ["Optical gap by G₀W₀ and the Bethe–Salpeter equation, in the DFT code, from r²SCAN's states on its structure from r²SCAN. Spin–orbit coupling, phonons and the ions' screening are left out. G₀W₀'s gap includes the effect of the self-energy's off-diagonal terms."], "by_quantity": ["optical gap: G₀W₀ and the Bethe–Salpeter equation, for the lowest exciton, which may be dark or indirect; estimated for the indirect exciton, with the direct one at 5.31 eV"], "in_general": "The lowest singlet exciton's binding energy is taken off G₀W₀'s gap from r²SCAN. Spin–orbit coupling, phonons and the ions' screening are left out. The result missed 45 measured optical gaps above 3 eV by 0.4 eV on average, against HSE06's 0.8. It averaged 0.3 eV too low above 5 eV. Those tests extrapolated the basis, where this calculation takes the DFT code's correction for it, and their errors needn't hold where compact d or f levels form a band edge. None of these tests had the self-energy's off-diagonal terms. The DFT code calculates the quasiparticle levels and solves the equation. Our own scripts extrapolate both in k-points, apply the DFT code's correction for the incomplete basis and the effect of its off-diagonal terms, subtract the binding from the gap, and use the Wannier–Mott formula for an exciton that is too wide.", "caveats": ["No parameter was fitted to measurement, but r²SCAN is G₀W₀'s usual start here because it came nearest to measured gaps in tests, which may have included this crystal."]}, "caution": "Some of these results are doubtful; see the notes after them.", "structure": {"cell": {"a": 12.209, "b": 6.704, "c": 14.573, "beta": 90.2}, "sites": [["Na", "8f", 0.1266, 0.1345, 0.465], ["Zn", "4e", 0, 0.2315, 0.25], ["Zn", "8f", 0.0075, 0.3122, 0.868], ["Se", "8f", 0.1403, 0.33, 0.0682], ["Se", "8f", 0.1813, 0.1014, 0.7313], ["O", "8f", 0.0301, 0.4009, 0.14], ["O", "8f", 0.0679, 0.2107, 0.9845], ["O", "8f", 0.0982, 0.0879, 0.6368], ["O", "8f", 0.1274, 0.3088, 0.7808], ["O", "8f", 0.1283, 0.0892, 0.2964], ["O", "8f", 0.1752, 0.4515, 0.524]], "relaxed_in": "r²SCAN", "starting_structure": "a measured one from the Crystallography Open Database"}, "values": {"optical_gap_by_G₀W₀_and_the_Bethe–Salpeter_equation_in_eV": "5.23 (estimated for the indirect exciton, with the direct one at 5.31 eV)", "energy_of_the_lowest_direct_exciton_by_G₀W₀_and_the_Bethe–Salpeter_equation_in_eV": 5.31, "excess_of_the_least_direct_gap_over_the_band_gap_by_G₀W₀_before_the_exciton_in_eV": 0.08, "binding_energy_of_the_exciton_that_the_optical_gap_counts_in_eV": 1.2, "band_gap_by_G₀W₀_before_the_exciton_in_eV": 6.43, "is_found_to_have_a_dark_or_weak_lowest_exciton_with_no_bright_line_within_0.4_eV_(counted_as_no_if_its_brightness_isn't_calculated)": false}, "notes_on_the_results": {"notes": ["Optical gap by G₀W₀ and the Bethe–Salpeter equation, in the DFT code, from r²SCAN's states on its structure from r²SCAN. Spin–orbit coupling, phonons and the ions' screening are left out. G₀W₀'s gap includes the effect of the self-energy's off-diagonal terms.", "Band gap by G₀W₀: 6.43 eV, indirect, from the zone-boundary point k = (1, 0, 0) to Γ. The least direct gap is 6.51 eV, at the zone-boundary point k = (1, 0, 0). Here k is in the reciprocal axes of the conventional cell. The band gap includes +0.35 eV from the DFT code's correction for its incomplete basis, and −0.04 eV from the self-energy's off-diagonal terms, which let the bands mix. The exciton's binding energy is calculated without either.", "On r²SCAN's bands, all moved by one shift, the equation binds the lowest singlet exciton by 1.30 eV below the least direct gap, with an electronic permittivity of 2.86 in the random-phase approximation, after numerical corrections to the 1.13 and 1.13 eV that meshes of 18 and 32 k-points give. On G₀W₀'s own levels, by a run on a coarse mesh, that becomes 1.20 eV.", "The lowest singlet is bright.", "Optical gap: 5.23 eV, with a numerical error of about 0.27 eV. That error's share from the basis isn't measured for this crystal, but is taken as 40% of G₀W₀'s correction for it, and at least 0.25 eV. The optical gap is an estimate of the indirect exciton's energy. Only the direct exciton is calculated, which lies at 5.31 eV, and the indirect one is taken to be bound as strongly. A compact exciton gains less from an indirect gap, so the real edge may lie somewhat higher. Light makes an indirect exciton only with a phonon, so absorption begins weakly.", "Where r²SCAN mixes Zn's filled 3d levels into the valence top, the off-diagonal terms can undo part of that and raise the top, though no second code has checked by how much. Any remark on the bands' order is for the states before they mix.", "The compact d levels of Zn converge very slowly with the basis in GW, so where they form a band edge, the gap rests on the DFT code's correction for that basis, and may be off by a few tenths of an eV. But its accuracy isn't established for Zn, where the error may be larger.", "The self-energy's off-diagonal terms, which G₀W₀ usually leaves out, are included here. They change its band gap by −0.04 eV, and that figure may be off by an amount that isn't measured for this crystal."], "on_the_method": {"caveats": ["The optical gap is an estimate of the indirect exciton's energy.", "The compact d levels of Zn converge very slowly with the basis in GW, so where they form a band edge, the gap rests on the DFT code's correction for that basis, and may be off by a few tenths of an eV. But its accuracy isn't established for Zn, where the error may be larger.", "The self-energy's off-diagonal terms, which G₀W₀ usually leaves out, are included here. They change its band gap by −0.04 eV, and that figure may be off by an amount that isn't measured for this crystal."], "uncertainty_of_the_calculation": {"optical gap": "0.27 eV"}}}, "run_times": {"this_calculation": ["G₀W₀@r²SCAN quasiparticle energies with their ground state (42 atoms, 4 k-points, 1,544 bands, 100 eV screening cutoff): 44 s on 16 vCPUs (Intel Xeon).", "G₀W₀@r²SCAN quasiparticle energies with their ground state (42 atoms, 12 k-points, 1,544 bands, 100 eV screening cutoff): 61 s on 60 vCPUs (AMD EPYC).", "G₀W₀@r²SCAN quasiparticle energies without the basis correction, with their ground state (42 atoms, 12 k-points, 1,544 bands, 100 eV screening cutoff): 2.4 min on 16 vCPUs (Intel Xeon).", "G₀W₀@r²SCAN quasiparticle energies with the basis correction, with their ground state (42 atoms, 12 k-points, 973 bands, 100 eV screening cutoff): 1.9 min on 16 vCPUs (Intel Xeon).", "G₀W₀@r²SCAN quasiparticle energies with the basis correction and off-diagonal terms, with their ground state (42 atoms, 12 k-points, 973 bands, 100 eV screening cutoff): 97 s on 16 vCPUs (Intel Xeon).", "r²SCAN single point with band energies, 4 runs (42 atoms): from 11 s (16 k-points, bands at 3 k-points) to 67 s (72 k-points, bands at 1 k-point) on 16 vCPUs, summing to 2.9 min.", "r²SCAN DFPT permittivity and Born charges with their ground state (42 atoms, 24 k-points): 26 min on 16 vCPUs (Intel Xeon).", "BSE@r²SCAN singlet and triplet excitons with their ground state and RPA screening, 4 runs (42 atoms, 41 valence and 12 conduction bands, 479 empty bands in the screening, 50 eV screening cutoff): from 3.4 min (9 k-points) to 21 min (32 k-points) on 16 vCPUs, summing to 47 min.", "BSE@r²SCAN singlet and triplet excitons with their ground state and RPA screening (42 atoms, 9 k-points, 88 valence and 40 conduction bands, 1,563 empty bands in the screening, 110 eV screening cutoff): 8.4 min on 32 vCPUs (AMD EPYC).", "BSE@G₀W₀@r²SCAN singlet exciton with its quasiparticle energies and ground state (42 atoms, 18 k-points, 41 valence and 12 conduction bands, 1,354 empty bands in the screening, 100 eV screening cutoff): 99 min on 16 vCPUs (AMD EPYC).", "Together these used 54 vCPU-hours."]}}